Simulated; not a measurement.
{"formula": "Cs2Rb3Cl5", "space_group": "C2/m", "property": "band gap", "method": {"name": "HSE06, without phonons or spin–orbit coupling, but for the values that name the coupling", "program": "dft"}, "values": {"band_gap_eV": 5.93, "gap_type": "direct", "valence_top_at": "Γ", "conduction_bottom_at": "Γ", "least_direct_gap_eV": 5.93, "band_gap_with_spin_orbit_eV": 5.91}, "structure": {"cell": {"a": 17.047, "b": 4.549, "c": 12.175, "beta": 126.64}, "sites": [["Cs", "4i", 0.1709, 0, 0.7696], ["Rb", "2a", 0, 0, 0], ["Rb", "4i", 0.3865, 0, 0.6259], ["Cl", "2d", 0, 0.5, 0.5], ["Cl", "4i", 0.2068, 0, 0.3043], ["Cl", "4i", 0.4037, 0, 0.0841]], "relaxed_in": "r²SCAN+rVV10", "starting_structure": "a calculated one from the Alexandria database"}, "ground_state": {"method": "r²SCAN+rVV10", "program": "dft", "energy_above_hull_meV_per_atom": 54, "band_gap_eV": 5.09, "magnetic_order": "none"}, "notes_on_the_results": {"notes": ["The gap with spin–orbit coupling is HSE06's, less the 0.02 eV that the coupling takes from the gap in r²SCAN on this structure."], "on_the_method": {"known_error": "In our tests on ten ionic halides to which it gave 4 to 6 eV, HSE06 was 1.1 to 2.6 eV narrower than the measured band gap."}}, "run_times": {"this_property": ["HSE06 single point with band energies (10 atoms, 24 k-points, bands at 3 k-points): 23 s on 16 vCPUs (Intel Xeon).", "r²SCAN single point, 2 runs (10 atoms): 10 s (30 k-points) and 21 s (120 k-points) on 4 vCPUs (Intel Xeon).", "r²SCAN single point with band energies (10 atoms, 30 k-points, bands at 63 k-points): 13 s on 16 vCPUs (Intel Xeon).", "r²SCAN single point with band energies (10 atoms, 30 k-points, bands at 5 k-points): 12 s on 4 vCPUs (Intel Xeon).", "r²SCAN+SOC single point with band energies (10 atoms, 30 k-points, with a search for the band edges over many further k-points): 17 s on 16 vCPUs (Intel Xeon).", "Together these used 17 vCPU-minutes.", "Of these, the runs added for a study of the band edges with spin–orbit coupling (methods run: r²SCAN, r²SCAN+SOC) used 11 vCPU-minutes.", "A calculation may also rest on runs that weren't added for it."]}}